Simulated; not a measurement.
{"formula": "Bi3PS3", "space_group": "P2_1/m", "property": "refractive index and optical absorption", "method": {"name": "r²SCAN+rVV10 by independent particles, moved to HSE06's gap, without excitons, local fields, phonons or spin–orbit coupling", "program": "dft", "known_error": "In our test on PbTe, whose gap spin–orbit coupling nearly closes, this method falsely made it a solar cell of 28% efficiency."}, "notes": ["Local fields would lower the index and the absorption most for light polarised perpendicular to its layers. In our tests on four layered semiconductors, that index less the one within the layers was 0.2 to 0.6 too high, so a large birefringence may be half the real one, and a small one many times too small or of the wrong sign. If p, d or f levels of Bi form a band edge, spin–orbit coupling mixes them, which can shrink the spread between polarisations.", "The onsets share the error of HSE06's gap. In our tests on 56 compounds of Tl, Pb or Bi, HSE06 without spin–orbit coupling missed the measured gap by 0.5 eV on average, and was usually too wide.", "Coordinates of k are in the reciprocal axes of the conventional cell.", "The remaining notes are on the crystal's structure and ground state.", "Without spin–orbit coupling, the gap in r²SCAN+rVV10 of a compound of Pb, Bi or Po can be far wider than the real one, as it is in PbTe and Bi₂Te₃.", "With spin–orbit coupling a gap in r²SCAN+rVV10 is usually too narrow, so it needn't be nearer the real one than the gap without."], "caution": "Some of these results are doubtful; see the notes after them.", "values": {"refractive_index_at_long_wavelengths": 4.55, "electronic_permittivity": 20.7, "refractive_index_at_589_nm": 5.03, "refractive_index_at_589_nm_by_polarisation": {"along b": 5.01, "nearly perpendicular to the bc plane": 5.4, "at 5° from c": 5.0}, "birefringence_at_long_wavelengths": 1.266, "birefringence_at_589_nm": 0.395, "abbe_number": null, "onset_of_direct_absorption_at_1_per_μm_eV": 0.95, "onset_above_band_gap_eV": 0.13, "onset_of_direct_absorption_at_10_per_μm_eV": 1.28, "direct_absorption_at_589_nm_per_μm": 66, "efficiency_of_an_ideal_solar_cell_0.5_μm_thick_by_direct_absorption_percent": 24.8}, "structure": {"cell": {"a": 8.073, "b": 4.076, "c": 11.437, "beta": 99.78}, "sites": [["Bi", "2e", 0.0944, 0.25, 0.3549], ["Bi", "2e", 0.2275, 0.25, 0.8982], ["Bi", "2e", 0.5968, 0.25, 0.3552], ["P", "2e", 0.1687, 0.25, 0.6498], ["S", "2e", 0.0255, 0.25, 0.1279], ["S", "2e", 0.5409, 0.25, 0.124], ["S", "2e", 0.6688, 0.25, 0.6258]], "relaxed_in": "r²SCAN+rVV10", "starting_structure": "a calculated one from the Alexandria database"}, "ground_state": {"method": "r²SCAN+rVV10", "program": "dft", "energy_above_hull_meV_per_atom": 71, "magnetic_order": "none"}, "notes_on_the_results": {"notes": ["Spin–orbit coupling takes much of HSE06's gap, so this spectrum, which lacks it, may be far from the real one.", "Every transition is moved up by 0.17 eV, which makes the least direct gap 0.84 eV, as in HSE06. That is also its band gap, to within 0.02 eV.", "The transition across r²SCAN+rVV10's least direct gap, at a point near k = (0.09, 0, −0.2), is allowed: its Kane energy 2|p|²/m is 1.69 eV, as a mean over polarisations.", "Some polarisation reaches 1 per μm at 0.86 eV, and at 1.23 eV all of them do, a spread of 0.36 eV. The first polarisation lies perpendicular to the bc plane and the last nearly perpendicular to the ab plane, 85° apart.", "Up to 8 eV, the mean ε₂, smoothed, has a peak of 30 at 2.1 eV.", "Light of 589 nm lies above the direct gap, so the index there is the real part of a complex one, which we haven't tested and which can change fast with the wavelength. The mean index doesn't rise from 656 nm to 486, where it is 5.43 and 3.83, so it has no Abbe number.", "Sunlight (AM1.5G) offers 53.1 mA/cm² above the band gap of 0.82 eV, of which a film 500 nm thick on a mirror, with no reflection at its front, absorbs 50.1. With only the radiative loss of a perfect absorber with that gap, a film's efficiency would be 24.8%.", "Spin–orbit coupling, which is left out, narrows the least direct gap by 0.75 eV, and may move the onsets by as much. A solar cell's efficiency could be far from this one.", "Spin–orbit coupling may invert these bands, which would make this spectrum's edge false.", "The remaining notes are on the crystal's structure and ground state.", "The crystal's relaxation moved far from the starting structure."]}, "run_times": {"this_property": ["HSE06 single point with band energies (14 atoms, 48 k-points, bands at 8 k-points): 42 s on 16 vCPUs (AMD EPYC).", "r²SCAN+rVV10 single point with independent-particle optics, 2 runs (14 atoms, 96 k-points): 15 s (1 k-point for the optics, 22 empty bands) and 11 min (67 empty bands) on 16 vCPUs (AMD EPYC).", "Together these used 3.1 vCPU-hours."]}}